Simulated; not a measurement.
{"formula": "Cs2LiPuCl6", "space_group": "Fm-3m", "property": "relaxed structure and formation energy", "method": {"name": "r²SCAN+U (U = 1 eV on Pu)", "program": "dft", "known_error": "On 18 oxides and halides of Np and Pu in our tests, each left out of the fit of its elements' energies, it missed measured formation enthalpies by 0.04 eV per atom on average, but, partly against estimated enthalpies, it put some halides 0.05 to 0.27 too low."}, "notes": ["A learned potential took the relaxation's first steps, and DFT finished it. No distortion of lower symmetry was looked for, except any that an order of spins or orbitals brings, so the crystal may be unstable against one.", "The values with spin–orbit coupling rest on a further run, with no atom moved and the spins started along c. All the others leave it out.", "The hull is built from a list of measured and predicted phases of these elements, in the same method. Most of those were relaxed by a learned potential and then loosely by DFT, which in a few left the potential's cell as it was.", "The energies of the metals with a U, and of O₂, F₂ and Cl₂, each have a shift that is fitted to measured formation enthalpies.", "The density takes Pu's mass number as 244.", "The formation energy is relative to bcc Cs, bcc Li, Pu's fitted energy and Cl₂'s fitted energy.", "Our list of phases has no other structure of this formula, so none was compared.", "The moments on plutonium are the spins alone, without the orbital moment, which opposes the spin and is usually as large or larger. The real moments on plutonium, and their order, may be quite different, or they may vanish. With five 5f electrons plutonium's real moment is about 1 μB at most, and with six it is zero, so a larger spin here doesn't mean a larger real moment.", "Plutonium has no stable isotope, so this crystal is radioactive.", "The formation energy isn't corrected for spin–orbit coupling.", "In our tests on NpO₂ and PuO₂, the gap in r²SCAN+U was 0.9 to 1.4 eV too narrow (against the measured gaps in McCleskey et al., J. Appl. Phys. 113, 013515, 2013).", "With spin–orbit coupling a gap in r²SCAN+U is usually too narrow, so it needn't be nearer the real one than the gap without.", "r²SCAN+U can choose the wrong magnetic order, or give one to a crystal that really has none."], "caution": "Some of these results are doubtful; see the notes after them.", "values": {"formation_energy_eV_per_atom": -2.357, "energy_above_hull_meV_per_atom": 0, "band_gap_eV": 2.04, "gap_is_direct": true, "least_direct_gap_eV": 2.04, "density_g_per_cm3": 4.03, "volume_Å3_per_atom": 30.03, "magnetic_order": "ferromagnetic", "kind_of_order_is_decided_in_this_method": false, "net_moment_μB_per_formula_unit": 5.0, "band_gap_with_spin_orbit_eV": 1.76, "dimensions_of_bonding": 3, "is_polar": false, "nearest_neighbours_Å": {"Li–Cl": 2.6, "Pu–Cl": 2.72, "Cs–Cl": 3.76}, "neighbours": {"Cs": "12 Cl at 3.76 Å [CsCl₁₂ cuboctahedron]", "Li": "6 Cl at 2.60 Å [LiCl₆ octahedron]", "Pu": "6 Cl at 2.72 Å [PuCl₆ octahedron]", "Cl": "1 Li at 2.60 Å, 1 Pu at 2.72 Å and 4 Cs at 3.76 Å"}, "lowest_mixture_of_other_formulas": [{"formula": "Cs3PuCl6", "space_group": "C2/c", "share_of_atoms": 0.667, "formation_energy_eV_per_atom": -2.399, "structure_is_by_analogy": true}, {"formula": "LiCl", "space_group": "Fm-3m", "share_of_atoms": 0.2, "formation_energy_eV_per_atom": -2.059, "structure_is_from": "the Materials Project"}, {"formula": "PuCl3", "space_group": "P6_3/m", "share_of_atoms": 0.133, "formation_energy_eV_per_atom": -2.461, "structure_is_from": "the Materials Project"}], "energy_above_that_mixture_meV_per_atom": -18}, "structure": {"cell": {"a": 10.631}, "sites": [["Cs", "8c", 0.25, 0.25, 0.25], ["Li", "4a", 0, 0, 0], ["Pu", "4b", 0.5, 0.5, 0.5], ["Cl", "24e", 0.2444, 0, 0]], "relaxed_in": "r²SCAN+U (U = 1 eV on Pu)", "before_relaxation": {"source": "a calculated one from the Alexandria database", "space_group": "Fm-3m", "cell": {"a": 10.722}, "sites": [["Cs", "8c", 0.25, 0.25, 0.25], ["Li", "4a", 0, 0, 0], ["Pu", "4b", 0.5, 0.5, 0.5], ["Cl", "24e", 0.2467, 0, 0]]}}, "notes_on_the_results": {"notes": ["Through its 6 Cl, Li shares corners with 6 Pu. Through its 6 Cl, Pu shares corners with 6 Li. That count leaves out Cs.", "The magnetic order is undecided, since the lowest states are too close to rank with confidence. The spins lie 7.5 Å or more apart and hardly couple, so they would be paramagnetic at all but the lowest temperatures.", "An order of the f orbitals shifts atoms by up to 0.02 Å, which is averaged out in the structure that is given.", "Occupations of the f shells' natural orbitals, out of 1 for each spin, with U = 1 eV on Pu: Pu, majority 1.00, 0.99 × 4, 0.07 × 2 and minority 0.04 × 3, 0.02 × 3, 0.00. These 5f orbitals are found without spin–orbit coupling, which would mix them, so the real states are combinations of them.", "The electrons with a U may settle in several states, and this is the lowest that a search found in this cell. The orbitals with a U have less symmetry than the starting structure, and the atoms were free to follow.", "The band gap is direct, at X. Both edges of the gap belong to the majority spin. The valence bands are as high at W, to within 0.01 eV."]}, "run_times": {"relaxation_and_ground_state": ["The learned potential PET-OMat, first guess at the structure, which DFT may not use (10 atoms): 11 s on 4 vCPUs (AMD EPYC).", "r²SCAN+U single point, 12 runs (spin-polarised): from 21 s to 52 s (both of those: 10 atoms, 3×3×3 k-mesh) on 4 vCPUs (Intel Xeon), summing to 7.0 min.", "r²SCAN+U single point (20 atoms, 32 k-points, spin-polarised, light settings): 12 s on 16 vCPUs (AMD EPYC).", "r²SCAN+U search for the lowest filling of the orbitals, 3 runs (10 atoms, 2×2×2 k-mesh, spin-polarised, light settings): 15 s to 2.1 min each on 4 vCPUs (Intel Xeon), summing to 2.7 min.", "r²SCAN+U relaxation, 3 runs (10 atoms, 3×3×3 k-mesh, spin-polarised): from 43 s (5 steps) to 1.7 min (7 steps) on 4 vCPUs (Intel Xeon), summing to 3.9 min.", "r²SCAN+U relaxation, 3 runs (spin-polarised, 2 steps): from 25 s (10 atoms, 128 k-points) to 65 s (20 atoms, 64 k-points) on 16 vCPUs (Intel Xeon), summing to 1.9 min.", "r²SCAN+U single point with band energies, 2 runs (10 atoms, 128 k-points, spin-polarised): 17 s (bands at 37 k-points) and 27 s (bands at 23 k-points) on 16 vCPUs (Intel Xeon).", "r²SCAN+U single point with band energies (10 atoms, 3×3×3 k-mesh, bands at 13 k-points, spin-polarised): 35 s on 4 vCPUs (Intel Xeon).", "r²SCAN+U+SOC single point with band energies, 2 runs (10 atoms, 3×3×3 k-mesh): 73 s (bands at 13 k-points) and 2.6 min (with a search for the band edges over many further k-points) on 16 vCPUs (Intel Xeon).", "Together these used 2.7 vCPU-hours."]}}